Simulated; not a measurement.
{"formula": "Li2HgHfF8", "space_group": "I-4", "property": "relaxed structure and formation energy", "method": {"name": "r²SCAN", "program": "dft", "known_error": "On oxides and halides in our tests, it missed measured formation enthalpies by 0.07 eV per atom and volumes by 1% on average. Its competing phases and elements may have used any of our builds. Put on one zero, their energies agreed within 0.13 meV per atom in nine of ten, but about one magnetic run in fifty ended in another state."}, "notes": ["A learned potential took the relaxation's first steps, and DFT finished it. No distortion of lower symmetry was looked for, except any that an order of spins or orbitals brings, so the crystal may be unstable against one.", "The values with spin–orbit coupling rest on a further run, with no atom moved. All the others leave it out.", "The hull is built from a list of measured and predicted phases of these elements, in the same method. Most of those were relaxed by a learned potential and then loosely by DFT, which in a few left the potential's cell as it was.", "In our tests the cohesive energies of 22 transition metals missed by 0.4 eV per atom on average, and a compound carries its elements' errors in proportion.", "A label such as Li1 counts that element's sites, in the structure's order.", "The formation energy is relative to bcc Li, solid Hg, hcp Hf and F₂ molecules.", "Our list of phases has no other structure of this formula, so none was compared.", "The gap of a halide in r²SCAN is typically 25 to 35% too narrow, by our tests.", "With spin–orbit coupling a gap in r²SCAN is usually too narrow, so it needn't be nearer the real one than the gap without."], "values": {"formation_energy_eV_per_atom": -3.192, "energy_above_hull_meV_per_atom": 0, "cohesive_energy_eV_per_atom": 4.61, "band_gap_eV": 4.6, "gap_is_direct": false, "least_direct_gap_eV": 4.82, "density_g_per_cm3": 6.49, "volume_Å3_per_atom": 11.61, "magnetic_order": "none", "formation_energy_with_spin_orbit_eV_per_atom": -3.184, "band_gap_with_spin_orbit_eV": 4.41, "least_direct_gap_with_spin_orbit_eV": 4.59, "dimensions_of_bonding": 3, "is_polar": false, "nearest_neighbours_Å": {"Li–F": 1.88, "Hf–F": 2.07, "Hg–F": 2.33}, "neighbours": {"Li1": "4 F at 1.90 Å [LiF₄ tetrahedron, angles 105 to 119°]", "Li2": "4 F at 1.88 Å [LiF₄, with angles of 98 and 135°]", "Hg": "8 F (4 at 2.33 and 4 at 2.44 Å) [HgF₈ triangular dodecahedron]", "Hf": "8 F (4 at 2.07 and 4 at 2.15 Å) [HfF₈ triangular dodecahedron]", "F1": "1 Li at 1.90 Å, 1 Hf at 2.15 Å and 1 Hg at 2.33 Å", "F2": "1 Li at 1.88 Å, 1 Hf at 2.07 Å and 1 Hg at 2.44 Å"}, "shortest_distances_of_other_pairs_Å": {"Li–Hg": 3.61, "Li–Hf": 3.61, "Li–Li": 3.7, "Hg–Hf": 3.7}, "lowest_mixture_of_other_formulas": [{"formula": "Li2HfF6", "space_group": "P-31m", "share_of_atoms": 0.75, "formation_energy_eV_per_atom": -3.712}, {"formula": "HgF2", "space_group": "Fm-3m", "share_of_atoms": 0.25, "formation_energy_eV_per_atom": -1.614, "structure_is_from": "the Materials Project"}], "energy_above_that_mixture_meV_per_atom": -5}, "structure": {"cell": {"a": 5.107, "c": 10.688}, "sites": [["Li", "2a", 0, 0, 0], ["Li", "2c", 0, 0.5, 0.25], ["Hg", "2b", 0, 0, 0.5], ["Hf", "2d", 0, 0.5, 0.75], ["F", "8g", 0.1434, 0.2868, 0.9099], ["F", "8g", 0.1877, 0.7841, 0.3171]], "relaxed_in": "r²SCAN", "before_relaxation": {"source": "a calculated one, made by putting other elements into a structure from the Materials Project or the Crystallography Open Database and relaxing it with the learned potential PET-OMat", "space_group": "I-4", "cell": {"a": 5.192, "c": 10.785}, "sites": [["Li", "2a", 0, 0, 0], ["Li", "2c", 0, 0.5, 0.25], ["Hg", "2b", 0, 0, 0.5], ["Hf", "2d", 0, 0.5, 0.75], ["F", "8g", 0.1436, 0.2895, 0.9102], ["F", "8g", 0.1945, 0.7829, 0.3157]]}}, "notes_on_the_results": {"notes": ["Through its 4 F, each Li shares corners with 4 Hg and 4 Hf. Through its 8 F, Hg shares edges with 4 Hf, and corners with 8 Li. Through its 8 F, Hf shares edges with 4 Hg, and corners with 8 Li.", "The relaxed crystal is itself among the listed phases, one from our own calculations.", "No moments survive from a start with parallel spins.", "The band gap is indirect, from a point near k = (0.22, 0.39, 0.11) to Γ. The least direct gap lies at Γ. Here k is in the reciprocal axes of the conventional cell."]}, "run_times": {"relaxation_and_ground_state": ["r²SCAN single point, 3 runs (12 atoms): from 7 s (4×4×4 k-mesh) to 27 s (300 k-points) on 4 vCPUs (Intel Xeon), summing to 59 s.", "r²SCAN relaxation (12 atoms, 75 k-points, 5 steps): 10 s on 4 vCPUs (AMD EPYC 9R45).", "r²SCAN single point with band energies, 2 runs (12 atoms, 75 k-points): 8 s (bands at 18 k-points) and 14 s (bands at 81 k-points) on 4 vCPUs (Intel Xeon 6975P-C).", "r²SCAN+SOC single point with band energies (12 atoms, 4×4×4 k-mesh, bands at 11 k-points): 13 s on 4 vCPUs (AMD EPYC 9R45).", "r²SCAN+SOC single point with band energies (12 atoms, 4×4×4 k-mesh, with a search for the band edges over many further k-points): 3 s on one H100 GPU.", "Together these used 6.9 vCPU-minutes and 3 s of an H100."]}}